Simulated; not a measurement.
{"formula": "PtP2S6", "space_group": "C2", "property": "point defect", "of": {"defect": "N on S's site", "site": ["S", "4c", 0.2398, -0.0002, 0.7568]}, "method": {"name": "HSE06 supercell at one k-point, with the atoms held where r²SCAN+rVV10 left them after a search in PBEsol, and corrected for its size", "program": "VASP 6.6.1, with our DFT code for the band gap and the permittivities, and pydefect 0.10.1 for the correction"}, "notes": ["Charges from +1 to −3 were calculated, in a supercell of 54 atoms whose images lie 10.0 Å apart. There, at one mean-value k-point, away from Γ, VASP relaxed 20 defect structures with PBEsol, and then, with r²SCAN+rVV10, the best at each charge that the defect held. A relaxation stops, often at its first step in the second functional, once it is predicted to gain under 4 meV more in the first or 8 meV in the second, and that gain is counted. One that runs out of steps may have up to 50 meV left. The size correction (after Kumagai and Oba) uses a static permittivity of 5.3 to 11.5 by axis. Of three sites it is on the one that is lowest at a charge of −1, by 0.00 and 0.00 eV in PBEsol. Its other charges were started only there, and on another site its levels may differ.", "This method has missed carriers that trap themselves on low-spin Co in its oxides, so it may miss one on Pt here, and a level near a band edge may in truth be deeper.", "Only the nearest neighbours are listed, so longer bonds may be left out.", "The remaining notes are on the crystal's structure and ground state.", "The gap in r²SCAN+rVV10 is typically 20 to 30% too narrow, by our tests."], "caution": "Some of these results are doubtful; see the notes after them.", "structure": {"cell": {"a": 5.784, "b": 10.016, "c": 6.705, "beta": 106.22}, "sites": [["Pt", "2a", 0, 0, 0], ["P", "4c", 0.0548, 0.6667, 0.1679], ["S", "4c", 0.2378, 0.8411, 0.2447], ["S", "4c", 0.2372, 0.1596, 0.2427], ["S", "4c", 0.2398, -0.0002, 0.7568]], "relaxed_in": "r²SCAN+rVV10", "starting_structure": "a calculated one from the Alexandria database"}, "values": {"host_band_gap_eV": 1.91, "stable_charges": null, "transition_levels": [{"charges": "0/-1", "above_valence_band_eV": null, "below_conduction_band_eV": null}, {"charges": "-1/-3", "above_valence_band_eV": null, "below_conduction_band_eV": null}]}, "ground_state": {"method": "r²SCAN+rVV10", "program": "our DFT code", "energy_above_hull_meV_per_atom": 8, "magnetic_order": "none"}, "notes_on_the_results": {"notes": ["VASP then ran HSE06 on four of the defect's structures and on the perfect cell, with the atoms held. Those are the states that were stable in r²SCAN or might become so, and the hybrid hasn't tested any other charge. The valence-band top is the perfect cell's highest level, moved by r²SCAN's step from its k-point to the true top, and the gap of 1.9 eV is HSE06's by our DFT code. These values leave out spin–orbit coupling, which narrows the ground state's gap by 0.06 eV.", "As the Fermi level rises through the gap, the defect's charge seems to go from 0 to −1, then −3. (0/−1) isn't settled, and came out 1.02 eV above the valence-band top and 0.89 eV below the conduction-band bottom. (−1/−3) isn't settled: at a charge of −2, no state was found that holds its hole, but with a calculated band mass of 1.5 free-electron masses that would be bound too tightly for a hydrogen-like model. Whatever that state's energy, the charges −1 and −3 cross 1.47 eV above the valence-band top and 0.44 eV below the conduction-band bottom. The charge of −1 may not be stable at all, since the state at a charge of −2 may lie lower. No positive state was found to be stable in the gap (though the crossing (+1/0) lies only 0.22 eV inside the valence band).", "Counting from the valence-band top, the study from r²SCAN+rVV10's energies, in the same gap, has (+1/0) at 0.19 eV; (0/−1) at 1.01 eV. Not all of that study's levels are settled.", "At a charge of −1, it has 1 P at 1.58 Å and 1 Pt at 2.13 Å, where S had 1 P at 2.03 Å and 1 Pt at 2.42 Å, and lies 0.4 Å off the site. At a charge of 0, with one unpaired electron and 63% of the atoms' spin on one N, it has 1 P at 1.61 Å and 1 Pt at 2.08 Å, where S had 1 P at 2.03 Å and 1 Pt at 2.42 Å, and lies 0.5 Å off the site. At a charge of −3, it has 1 P at 1.57 Å and 1 Pt at 2.12 Å, where S had 1 P at 2.03 Å and 1 Pt at 2.42 Å, and lies 0.4 Å off the site.", "At a charge of 0, HSE06 leaves a force of 0.9 eV/Å, net of any in the perfect cell, on an atom, so that state might gain up to some tenths of an eV by relaxing."], "on_the_method": {"known_error": "Only two deep acceptors' levels were checked, which were 0.06 and 0.13 eV deeper than measured."}}, "run_times": {"this_property": ["Our DFT code, r²SCAN single point, 2 runs (9 atoms): 7 s (48 k-points) and 19 s (192 k-points) on 4 vCPUs (AMD EPYC).", "Our DFT code, r²SCAN single point with band energies, 3 runs (9 atoms, 48 k-points): from 9 s (bands at 10 k-points) to 23 s (bands at 120 k-points) on 4 vCPUs (AMD EPYC), summing to 44 s.", "Our DFT code, HSE06 single point with band energies (9 atoms, 100 k-points, bands at 8 k-points): 1.9 min on 16 vCPUs (Intel Xeon).", "Our DFT code, r²SCAN single point with band energies (9 atoms, 100 k-points, bands at 4 k-points): 11 s on 4 vCPUs (Intel Xeon).", "Our DFT code, r²SCAN DFPT Γ-point phonons, permittivity and Born charges with their ground state (9 atoms, 108 k-points, further k-points of its own for the field's response): 54 s on 16 vCPUs (Intel Xeon).", "pydefect, finite-size charge corrections, 23 runs: 2 to 4 s each on 4 vCPUs, summing to 67 s.", "Its runs, timed or not, include those on the perfect crystal, and the semilocal search for the defect's structures."]}}